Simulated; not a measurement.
{"formula": "C13H9N2O3ReS", "space_group": "P-1", "property": "refractive index and optical absorption", "method": {"name": "r²SCAN+rVV10 by independent particles, moved to HSE06's gap, without excitons, local fields, phonons or spin–orbit coupling", "program": "dft", "known_error": "In our tests on three crystals of molecules or rare-gas atoms the refractive index was 6 to 9% too high, partly because their relaxed cells are denser than the measured ones."}, "notes": ["If p, d or f levels of Re form a band edge, spin–orbit coupling mixes them, which can brighten a weak or forbidden transition, though not one that parity forbids, and can shrink the spread between polarisations.", "The onsets rest on HSE06's gap, which is too narrow in such crystals, and leave out excitons, which lower a real edge and so take back much of that error, or reverse it. In our two tests, that gap lay 0.3 and 0.4 eV above the measured edge of absorption.", "Coordinates of k are in the reciprocal axes of the conventional cell."], "caution": "Some of these results are doubtful; see the notes after them.", "structure": {"cell": {"a": 7.988, "b": 8.401, "c": 10.402, "alpha": 100.79, "beta": 103.12, "gamma": 95.27}, "sites": [["N", "2i", 0.0167, 0.1593, 0.2941], ["N", "2i", 0.0726, 0.5937, 0.8163], ["H", "2i", 0.0569, 0.0598, 0.6587], ["H", "2i", 0.0709, 0.2373, 0.9176], ["H", "2i", 0.0783, 0.6206, 0.5219], ["H", "2i", 0.2356, 0.9161, 0.4723], ["H", "2i", 0.2498, 0.7765, 0.183], ["H", "2i", 0.2673, 0.48, 0.9133], ["H", "2i", 0.3545, 0.5501, 0.2841], ["H", "2i", 0.4188, 0.3715, 0.3859], ["H", "2i", 0.4814, 0.142, 0.4954], ["Re", "2i", 0.2423, 0.809, 0.8093], ["C", "2i", 0.0183, 0.3338, 0.872], ["C", "2i", 0.0518, 0.0332, 0.353], ["C", "2i", 0.0989, 0.4142, 0.2404], ["C", "2i", 0.1292, 0.4693, 0.8702], ["C", "2i", 0.1477, 0.279, 0.3045], ["C", "2i", 0.1586, 0.6733, 0.183], ["C", "2i", 0.2162, 0.021, 0.4259], ["C", "2i", 0.2175, 0.5463, 0.2399], ["C", "2i", 0.2187, 0.9321, 0.977], ["C", "2i", 0.3158, 0.2738, 0.3762], ["C", "2i", 0.3506, 0.1443, 0.438], ["C", "2i", 0.3694, 0.9976, 0.7806], ["C", "2i", 0.4537, 0.741, 0.8946], ["O", "2i", 0.2014, 0.0091, 0.077], ["O", "2i", 0.4231, 0.3087, 0.0546], ["O", "2i", 0.4427, 0.1121, 0.7601], ["S", "2i", 0.2493, 0.6468, 0.583]], "relaxed_in": "r²SCAN+rVV10", "starting_structure": "a measured one from the Crystallography Open Database"}, "values": {"refractive_index_at_long_wavelengths": 1.99, "electronic_permittivity": 3.95, "refractive_index_at_589_nm": 2.1, "refractive_index_at_589_nm_by_polarisation": {"at 32° from c": 1.91, "at 26° from a": 2.11, "at 24° from b": 2.26}, "birefringence_at_long_wavelengths": 0.296, "birefringence_at_589_nm": 0.352, "abbe_number": null, "onset_of_direct_absorption_at_1_per_μm_eV": 2.52, "onset_above_band_gap_eV": 0.06, "onset_of_direct_absorption_at_10_per_μm_eV": 3.43, "direct_absorption_at_589_nm_per_μm": 0, "efficiency_of_an_ideal_solar_cell_0.5_μm_thick_by_direct_absorption_percent": 6.2}, "ground_state": {"method": "r²SCAN+rVV10", "program": "dft", "energy_above_hull_meV_per_atom": 221, "magnetic_order": "none"}, "notes_on_the_results": {"notes": ["Every transition is moved up by 0.70 eV, which makes the least direct gap 2.48 eV, as in HSE06. That is also its band gap, to within 0.02 eV.", "The transition across r²SCAN+rVV10's least direct gap, at a point near k = (−0.37, 0.04, 0.16), is weak: its Kane energy 2|p|²/m is 0.01 eV, as a mean over polarisations. The first transition at that point whose mean Kane energy is 1 eV or more lies 1.84 eV higher.", "Some polarisation reaches 1 per μm at 2.49 eV, but from 2.78 to 3.33 eV none does, and only at 3.40 eV do they all. The first polarisation lies at 41° from b and the last at 29° from b, 67° apart. In between, the strongest absorption falls back to 0.00 per μm, at 2.93 eV.", "Up to 9 eV, the mean ε₂, smoothed by 0.1 eV, has 7 peaks, of which the lowest in energy and the most prominent are 0.27 at 2.6 eV, 6.3 at 4.3 eV, 5.8 at 5.2 eV and 5.2 at 6.9 eV.", "The mean index rises by 0.1514 from 656 to 486 nm, for an Abbe number of 7.3, which doesn't count, since the crystal absorbs at or near those wavelengths.", "Sunlight (AM1.5G) offers 6.7 mA/cm² above the band gap of 2.46 eV, of which a film 500 nm thick on a mirror, with no reflection at its front, absorbs 3.1. With only the radiative loss of a perfect absorber with that gap, a film's efficiency would be 6.2%.", "A weaker band lies below the main absorption, and the onset at 1 per μm may be either's.", "The remaining notes are on the crystal's structure and ground state.", "Its volume ends 7% smaller than in the measured structure from which it began. The calculation leaves out thermal and zero-point expansion.", "In our tests on crystals of molecules, so narrow a gap in r²SCAN+rVV10 was typically 25 to 40% narrower than HSE06's."]}, "run_times": {"this_property": ["HSE06 single point with band energies (58 atoms, 18 k-points, bands at 8 k-points): 51 s on 32 vCPUs (Intel Xeon).", "r²SCAN+rVV10 single point with independent-particle optics (58 atoms, 30 k-points, 272 bands, k·p interpolation between the k-points): 76 s on 16 vCPUs (Intel Xeon).", "r²SCAN+rVV10 single point with independent-particle optics (58 atoms, 30 k-points, 1 k-point for the optics, 88 empty bands): 56 s on 16 vCPUs (Intel Xeon).", "Together these used 62 vCPU-minutes."]}}